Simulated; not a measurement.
{"formula": "Sr2AgGa3Ge4", "space_group": "P-4m2", "property": "Bader charges", "method": {"name": "r²SCAN, with Bader's analysis of the density", "program": "our DFT code", "known_error": "In our tests on over 100 crystals, our DFT code's and VASP's mean charges of an element differed by 0.01 e in the median, and by about 0.3 e at most, in perchlorates, where our DFT code's match a calculation with all the electrons."}, "notes": ["Sites are numbered by element in the order of the structure's list, and are given only where an element's atoms differ by 0.05 e or more.", "A Bader charge is not an oxidation state: in a salt it's usually smaller, and in an alloy it also counts how the atoms share the space.", "Our own script averages the atoms' charges, and gives any maximum of the density on a bond between two like atoms of a non-metal or metalloid to those atoms.", "Electrons between the atoms, as in an electride, count as an atom's unless the density has a maximum there."], "structure": {"cell": {"a": 4.61, "c": 10.205}, "sites": [["Sr", "2g", 0, 0.5, 0.2483], ["Ag", "1a", 0, 0, 0], ["Ga", "1b", 0.5, 0.5, 0], ["Ga", "2g", 0, 0.5, 0.6229], ["Ge", "1c", 0.5, 0.5, 0.5], ["Ge", "1d", 0, 0, 0.5], ["Ge", "2g", 0, 0.5, 0.8671]], "relaxed_in": "r²SCAN", "starting_structure": "a calculated one from the Alexandria database"}, "values": {"mean_charges_e": {"Sr": 1.42, "Ag": -0.35, "Ga": 0.02, "Ge": -0.63}, "charges_of_unlike_sites_e": {"Ge1": -0.57, "Ge2": -0.58, "Ge3": -0.69}, "mean_basin_volumes_Å3": {"Sr": 19.6, "Ag": 22.1, "Ga": 19.3, "Ge": 24.4}}, "ground_state": {"method": "r²SCAN", "program": "our DFT code", "energy_above_hull_meV_per_atom": 64, "magnetic_order": "none"}, "run_times": {"this_property": ["Our DFT code, r²SCAN single point with Bader charges (10 atoms, 432 k-points): 48 s on 4 vCPUs (AMD EPYC)."]}}